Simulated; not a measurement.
{"formula": "BaAg2O2", "space_group": "I4_1/amd", "property": "phonon spectrum", "method": {"name": "harmonic phonons by finite displacements in r²SCAN", "program": "The DFT code for the forces and phonopy 4.13 for the interpolation, with our own scripts for the force constants and sums", "known_error": "In our tests of r²SCAN on insulators without moments, the highest optical frequency at Γ, without any longitudinal shift, was typically 1.3% from the measured one (91 crystals) and the entropy at 298 K 1.2% (62), with nine in ten within about 6 and 4%, but one soft polar mode was 30% too low."}, "notes": ["The force constants are from frozen waves at 4 distinct wavevectors, on a superlattice that is at least 11 Å across.", "The LO–TO splitting is from Born charges and ε∞ found by perturbation theory with r²SCAN.", "The optical frequencies at Γ are without the shift of the longitudinal modes.", "The sums over the modes are given whether or not the crystal survives to each temperature, and leave out anharmonicity and thermal expansion.", "An instability between the calculated wavevectors could be missed, as could a weak one to a uniform strain.", "The Debye temperature is that of a Debye spectrum with the same mean frequency, and can lie far from the usual one, which rests on the sound waves.", "The dispersion's lines are in the reciprocal axes of the conventional cell, and run from Γ up to the wave that doubles the primitive cell. A point with * is interpolated, which is least sure for the lowest branches, and can make a real mode imaginary. At ζ = 0 the longitudinal modes have their shift for that direction.", "Wavevectors q are in the reciprocal axes of the conventional cell.", "The remaining notes are on the crystal's structure and ground state.", "r²SCAN puts Cu's and Ag's filled d levels too high, so such a compound's gap is typically 0.8 to 1.5 eV too narrow, and can close."], "values": {"has_imaginary_modes": false, "highest_frequency_cm-1": 570, "optical_frequencies_at_gamma_cm-1": [34, 34, 75, 77, 77, 80, 80, 86, 86, 88, 91, 92, 96, 96, 131, 157, 162, 188, 188, 388, 388, 448, 454, 454, 462, 493, 518], "highest_longitudinal_frequency_at_gamma_cm-1": 570, "frequencies_at_zone_boundary_cm-1": {"q = (0, 0, 1)": [30, 30, 51, 51, 54, 54, 61, 61, 62, 62, 84, 84, 89, 89, 97, 97, 121, 121, 152, 152, 197, 197, 384, 384, 451, 451, 456, 456, 538, 538], "q = (1/2, 0, 1/2)": [30, 42, 46, 48, 58, 65, 71, 74, 77, 78, 79, 82, 100, 102, 108, 124, 125, 149, 156, 161, 164, 242, 387, 417, 434, 455, 456, 484, 494, 525], "q = (1/2, 1/2, 0)": [52, 52, 62, 62, 66, 66, 74, 74, 75, 75, 87, 87, 88, 88, 114, 114, 142, 142, 169, 169, 226, 226, 396, 396, 445, 445, 477, 477, 502, 502]}, "dispersion_cm-1": {"(ζ, 0, 0)": {"ζ = 0": [0, 0, 0, 34, 36, 75, 77, 77, 80, 81, 86, 88, 91, 92, 96, 96, 115, 131, 157, 162, 188, 233, 388, 388, 448, 454, 462, 491, 493, 518], "ζ = 1/2*": [29, 40, 42, 56, 58, 59, 71, 73, 78, 81, 83, 86, 93, 100, 102, 123, 137, 150, 156, 157, 166, 243, 387, 418, 423, 456, 467, 479, 496, 522], "ζ = 1": [30, 30, 51, 51, 54, 54, 61, 61, 62, 62, 84, 84, 89, 89, 97, 97, 121, 121, 152, 152, 197, 197, 384, 384, 451, 451, 456, 456, 538, 538]}, "(ζ, ζ, 0)": {"ζ = 0": [0, 0, 0, 34, 36, 75, 77, 77, 80, 81, 86, 88, 91, 92, 96, 96, 115, 131, 157, 162, 188, 233, 388, 388, 448, 454, 462, 491, 493, 518], "ζ = 1/4*": [32, 37, 50, 51, 61, 62, 73, 75, 80, 80, 83, 85, 94, 97, 102, 130, 133, 140, 154, 167, 185, 238, 387, 407, 422, 467, 468, 488, 489, 515], "ζ = 1/2": [52, 52, 62, 62, 66, 66, 74, 74, 75, 75, 87, 87, 88, 88, 114, 114, 142, 142, 169, 169, 226, 226, 396, 396, 445, 445, 477, 477, 502, 502]}, "(0, 0, ζ)": {"ζ = 0": [0, 0, 0, 34, 34, 75, 77, 77, 80, 80, 86, 86, 88, 91, 95, 96, 96, 131, 157, 188, 188, 188, 388, 388, 448, 454, 454, 462, 518, 570], "ζ = 1/2*": [23, 23, 36, 36, 60, 64, 67, 67, 75, 75, 86, 86, 89, 90, 95, 95, 100, 120, 160, 173, 192, 192, 386, 386, 446, 455, 455, 475, 500, 568], "ζ = 1": [30, 30, 51, 51, 54, 54, 61, 61, 62, 62, 84, 84, 89, 89, 97, 97, 121, 121, 152, 152, 197, 197, 384, 384, 451, 451, 456, 456, 538, 538]}}, "density_of_states": {"bin_width_cm-1": 40, "percent_of_modes": [4, 28, 20, 12, 5, 3, 0, 0, 0, 4, 5, 9, 6, 2, 0]}, "mean_frequency_cm-1": 194, "mean_frequency_by_element_cm-1": {"Ag": 107, "Ba": 90, "O": 334}, "debye_temperature_of_the_mean_frequency_K": 373, "widest_gap_cm-1": 139, "branch_groups": [{"branches": 22, "range_cm-1": [0, 245], "kinetic_energy_percent": {"Ag": 51, "Ba": 27, "O": 22}}, {"branches": 8, "range_cm-1": [384, 570], "kinetic_energy_percent": {"O": 90}}], "zero_point_energy_meV_per_atom": 36.2, "vibrational_free_energy_meV_per_atom": {"50 K": 35, "100 K": 29, "200 K": 6, "298 K": -28, "600 K": -171, "1000 K": -420}, "vibrational_entropy_J_per_K_mol_atoms": {"50 K": 6.7, "100 K": 15.8, "200 K": 28.3, "298 K": 36.8, "600 K": 53.2, "1000 K": 65.7}, "isochoric_heat_capacity_J_per_K_mol_atoms": {"50 K": 10.3, "100 K": 15.6, "200 K": 20.3, "298 K": 22.4, "600 K": 24.2, "1000 K": 24.7}, "isochoric_specific_heat_at_298_K_J_per_g_K": 0.291, "mean_on_site_force_constant_N_per_m": {"Ag": 139, "Ba": 77, "O": 128}, "rms_displacement_along_one_axis_at_298_K_Å": {"Ag": 0.13, "Ba": 0.11, "O": 0.136}, "rms_displacement_along_one_axis_at_0_K_Å": {"Ag": 0.047, "Ba": 0.041, "O": 0.069}, "rms_displacement_by_axis_at_298_K_Å": {"Ag": {"c": 0.138, "perpendicular to c": 0.126}, "Ba": {"c": 0.091, "perpendicular to c": 0.118}, "O": {"c": 0.1, "perpendicular to c": 0.151}}}, "structure": {"origin_choice": 2, "cell": {"a": 5.856, "c": 10.812}, "sites": [["Ag", "8c", 0, 0, 1], ["Ba", "4b", 0, 0.25, 0.375], ["O", "8e", 0, 0.25, 0.1363]], "relaxed_in": "r²SCAN", "starting_structure": "a calculated one from the Open Quantum Materials Database"}, "ground_state": {"method": "r²SCAN", "program": "dft", "energy_above_hull_meV_per_atom": 17, "magnetic_order": "none"}, "notes_on_the_results": {"notes": ["The zone's boundary is listed only where a wave doubles the cell. The softest mode there has 92% of its kinetic energy on Ag, and moves the atoms mostly perpendicular to c. Ag moves furthest.", "The remaining notes are on the crystal's structure and ground state.", "The crystal's relaxation began in space group C2/c with 10 atoms in the primitive cell, and ended within 0.03 Å of the higher symmetry of space group I4_1/amd."]}, "run_times": {"this_property": ["r²SCAN single point, 9 runs (10 atoms, 128 k-points): 23 to 54 s each on 4 vCPUs (Intel Xeon), summing to 6.6 min.", "r²SCAN single point, 18 runs (20 atoms, 64 k-points): 11 to 31 s each on 16 vCPUs, summing to 7.0 min.", "r²SCAN DFPT permittivity and Born charges with their ground state (10 atoms, 75 k-points, further k-points of its own for the field's response): 49 s on 16 vCPUs (Intel Xeon).", "phonopy, phonon spectrum and thermal properties from given force constants (10 atoms): 3 s on 4 vCPUs (AMD EPYC).", "phonopy, phonon density of states from given force constants (10 atoms): 2 s on 4 vCPUs (AMD EPYC).", "phonopy, phonon dispersion from given force constants (10 atoms): 2 s on 4 vCPUs (AMD EPYC).", "Together these used 2.5 vCPU-hours."]}}